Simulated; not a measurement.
{"formula": "Zr4Co7Ga6", "space_group": "Im-3m", "property": "magnetic moments under pressure", "method": {"name": "r²SCAN, from cells of slightly less and more volume with the shape and atoms relaxed, at 0 K", "program": "dft", "known_error": "In our tests of r²SCAN on three strongly magnetic metals, the net moment's fall with pressure was within 12% of the measured one in two of them, but three times too small in YFe₂, and in 29 crystals whose d ln m/d ln V was 1 or more, another meta-GGA found no magnetic order in half, and typically differed by a factor of two in the rest."}, "notes": ["The remaining notes are on the crystal's structure and ground state.", "r²SCAN puts the magnetic metals Cr, Fe and Co too low in energy beside many of their compounds, so one that has been made can seem unstable, most of all where that element is among its competing phases.", "A non-collinear magnetic order, of which none was calculated, may be lower.", "r²SCAN can give a metal moments that are too large, or that the real one lacks, and can choose the wrong order."], "caution": "The crystal's structure or ground state is in some doubt; see the notes after the results.", "structure": {"cell": {"a": 7.926}, "sites": [["Zr", "8c", 0.25, 0.25, 0.25], ["Co", "2a", 0, 0, 0], ["Co", "12d", 0.25, 0, 0.5], ["Ga", "12e", 0.3128, 0, 0]], "relaxed_in": "r²SCAN", "starting_structure": "a calculated one from the Alexandria database"}, "values": {"log_moment_slope_with_log_volume": 2.13, "hydrostatic_bulk_modulus_GPa": 137}, "ground_state": {"method": "r²SCAN", "program": "dft", "energy_above_hull_meV_per_atom": 59, "magnetic_order": "antiferromagnetic"}, "notes_on_the_results": {"notes": ["With 2% less and more volume (steps of 0.02 in ln V), and the shape and atoms relaxed, in the same magnetic order, the pressure changes by +2.86 and −2.62 GPa, which is a bulk modulus of 137 GPa.", "The integral of the spin density's size, which is 0.68 μB per atom, changes by −4.44% when squeezed and by +4.08% when stretched, so d ln m/d ln V is 2.13.", "The remaining notes are on the crystal's structure and ground state.", "In its magnetic order, a distortion strains the crystal by up to 0.4% and shifts atoms by up to 0.02 Å, which is averaged out in the structure that is given."]}, "run_times": {"this_property": ["r²SCAN relaxation in a fixed cell, 6 runs (34 atoms, 200 k-points, spin-polarised): from 2.7 min (2 steps) to 6.1 min (3 steps) on 16 vCPUs (Intel Xeon), summing to 25 min."]}}